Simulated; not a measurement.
{"formula": "Cs2RbCoF6", "space_group": "Immm", "property": "electric field gradients and quadrupole couplings", "method": {"name": "r²SCAN+U (U = 2.3 eV on Co)", "program": "dft", "known_error": "In our tests on 74 crystals, none a known magnet or with a U, 83 quadrupole couplings lay typically 10% from the measured ones, but small ones can be far off, and in four salts with nearly degenerate d orbitals Fe's Mössbauer splittings were mostly 1.6 to 3 times too large."}, "notes": ["The gradients are for atoms at rest. Vzz is the tensor's principal value of largest size. A coupling is the size of eQVzz/h, for the isotope's tabulated quadrupole moment Q (Stone, IAEA, INDC(NDS)-0833, 2021). A site's number counts its element's sites in the structure's order.", "The gradients are those of the magnetic state, whose order, uneven filling of the orbitals or slight distortion can give a site a gradient or an asymmetry that the structure's symmetry forbids. Where it makes a site's atoms differ, the largest is given. An NQR line leaves out the hyperfine field of that order, which would split it.", "The remaining notes are on the crystal's structure and ground state.", "In our tests on five chlorides and bromides, the gap in r²SCAN with a U was up to 1.5 eV too narrow. We have tested no fluoride, whose gap may be several eV too narrow.", "r²SCAN+U can choose the wrong magnetic order, or give one to a crystal that really has none.", "With a U, an order of the d orbitals can distort a crystal far more than it really does."], "caution": "Some of these results are doubtful; see the notes after them.", "structure": {"cell": {"a": 6.453, "b": 6.498, "c": 9.23}, "sites": [["Cs", "4i", 0, 0, 0.2504], ["Rb", "2b", 0, 0.5, 0.5], ["Co", "2d", 0.5, 0, 0.5], ["F", "4j", 0.5, 0, 0.2888], ["F", "8n", 0.2064, 0.2888, 0]], "relaxed_in": "r²SCAN+U (U = 2.3 eV on Co)", "starting_structure": "a calculated one from the Open Quantum Materials Database"}, "values": {"sites": {"Cs": {"Vzz_1e21_V_per_m2": -0.78, "asymmetry": 0.88, "isotope": "133Cs", "quadrupole_coupling_size_MHz": 0.064, "highest_NQR_line_MHz": 0.013}, "Rb": {"Vzz_1e21_V_per_m2": -0.55, "asymmetry": 0.74, "isotope": "87Rb", "quadrupole_coupling_size_MHz": 1.78, "highest_NQR_line_MHz": 0.965}, "Co": {"Vzz_1e21_V_per_m2": 23.6, "asymmetry": 0.08, "Vzz_axis": "along b", "isotope": "59Co", "quadrupole_coupling_size_MHz": 240, "highest_NQR_line_MHz": 51.4}, "F1": {"Vzz_1e21_V_per_m2": 6.71, "asymmetry": 0.33}, "F2": {"Vzz_1e21_V_per_m2": 7.1, "asymmetry": 0.17}}}, "ground_state": {"method": "r²SCAN+U", "program": "dft", "energy_above_hull_meV_per_atom": 0, "magnetic_order": "antiferromagnetic"}, "notes_on_the_results": {"notes": ["By Löwdin's projections, Co's d orbitals hold 6.70 electrons, and dxy + dx²−y² − (dxz + dyz)/2 − dz² is +0.80, with z along the axis of Vzz. These counts move charge from anions to cations, so they compare only between sites with like neighbours, and to about 0.03 electron. A positive imbalance makes Vzz more positive, but uneven p orbitals, which aren't counted, often outweigh it.", "Where the asymmetry is near 1, Vzz's sign and axis say little.", "The remaining notes are on the crystal's structure and ground state.", "The crystal's structure is within 0.1 Å of space group Fm-3m.", "The crystal's relaxation began in space group Fm-3m with 10 atoms in the primitive cell, and didn't keep that symmetry.", "The electrons with a U may settle in several states, and this is the lowest that a search found in this cell."]}, "run_times": {"this_property": ["r²SCAN+U single point with electric field gradients (20 atoms, 108 k-points, spin-polarised): 17 s on 16 vCPUs (Intel Xeon).", "r²SCAN+U single point (20 atoms, 108 k-points, spin-polarised): 46 s on 16 vCPUs (Intel Xeon).", "Together these used 17 vCPU-minutes."]}}